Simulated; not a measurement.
{"formula": "PrGdCu2O2Se2", "space_group": "P4mm", "property": "band gap", "method": {"name": "HSE06, without phonons or spin–orbit coupling", "program": "our DFT code", "known_error": "In our tests on 80 compounds of Cu or Ag, HSE06 missed the measured gap by 0.35 eV on average, and was usually too narrow."}, "notes": ["Whether the gap is direct is judged in the zone of the magnetic cell, which is twice as large as the crystal's primitive cell and folds its bands.", "Real 4f levels can lie within the gap, and absorb light below it.", "HSE06 with spin–orbit coupling isn't set up here for magnets.", "The remaining notes are on the crystal's structure and ground state.", "Pr is calculated as trivalent, with its 4f electrons held in the core, so their moment and levels are left out. Its PAW file is pslibrary's, regenerated with an added f projector that was set by agreement with VASP.", "r²SCAN can choose the wrong magnetic order, or give one to a crystal that really has none."], "structure": {"cell": {"a": 3.97, "c": 8.774}, "sites": [["Pr", "1a", 0, 0, 0], ["Gd", "1b", 0.5, 0.5, 0.2712], ["Cu", "2c", 0.5, 0, 0.6347], ["O", "2c", 0.5, 0, 0.1449], ["Se", "1a", 0, 0, 0.4634], ["Se", "1b", 0.5, 0.5, 0.8112]], "relaxed_in": "r²SCAN", "starting_structure": "a calculated one from the Open Quantum Materials Database"}, "values": {"band_gap_eV": 2.46, "gap_type": "direct", "least_direct_gap_eV": 2.46, "band_gap_with_spin_orbit_eV": null}, "ground_state": {"method": "r²SCAN", "program": "our DFT code", "energy_above_hull_meV_per_atom": 3, "band_gap_eV": 1.79, "magnetic_order_without_the_4f_moments_of_Pr": "antiferromagnetic"}, "notes_on_the_results": {"notes": ["The remaining notes are on the crystal's structure and ground state.", "r²SCAN binds monovalent Cu in oxides too weakly against divalent Cu and the metal, by about 0.1 eV for each Cu atom in our test against measurement. So it makes Cu₂O unstable against CuO and Cu, though the real one is stable. Pr's filled 4f level can really lie above the anions' bands, and narrow the gap greatly. Pr₂O₃'s measured optical gap is 3.9 eV (quoted by Boust et al., arXiv:2110.00400), while in our test HSE06 gave 5.3 with Pr's 4f shell frozen."]}, "run_times": {"this_property": ["Our DFT code, HSE06 single point with band energies (16 atoms, 32 k-points, bands at 1 k-point, spin-polarised): 4.8 min on 16 vCPUs (AMD EPYC)."]}}